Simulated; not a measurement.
{"title": "On ScF₃(100) at its sixfold site, one Sc atom takes 1 TMEDA", "sort": "ligand addition", "process": "A model of a step in thermal atomic layer etching. Materials and reagents are varied systematically, so this pair needn't be a known or workable etch.", "surface": "ScF₃(100) at its sixfold site. The reacting atom is one of the top Sc atoms, chosen for its bonds to F. It starts with 6 F as neighbours, of which 1 F is terminal.", "notation": "Each energy is that of its equation's right side less the left, so it's negative where energy is released. What isn't in square brackets is a gas. TMEDA is tetramethylethylenediamine.", "series": [{"series": "On fluorides and fluorinated surfaces, a metal atom takes 1 TMEDA", "what_changes": "the surface", "here": "ScF₃(100) at its sixfold site"}, {"series": "On ScF₃(100) at its sixfold site, one Sc atom takes 1 of a neutral base", "what_changes": "the ligand", "here": "TMEDA"}], "method": {"slab": "The slab was cut from the crystal, at r²SCAN+rVV10's lattice, as a stoichiometric and nonpolar one whose ending the learned potential PET-MAD chose. Both its sides were relaxed in r²SCAN+rVV10 before its lowest atoms were held. For this record DFT relaxed all but the 35 held atoms of the slab's 120 (Sc₃₀F₉₀), in a periodic cell of 12.72 by 12.72 Å at 90° (1.62 nm²) that is 32.5 Å high.", "dft": "Plane-wave PAW DFT in our DFT code, with a cutoff of 570 eV (around which the plane waves fade out), the Γ point alone, Gaussian smearing of 0.02 eV and a dipole correction. Each gas is one molecule in a box, at the same cutoff. Structures were converged on r²SCAN+rVV10's own forces, to 0.03 eV/Å unless a doubt says otherwise, by our optimiser, in which a learned potential only chooses the next point. Each energy is then a single point with a search for lower electronic states, magnetic ones included. The values in HSE06-D3(BJ), rev-vdW-DF2, RPBE and ωB97M-V are such single points on r²SCAN+rVV10's structures, and not those methods' own minima or saddles. RPBE has no dispersion term, so can put a state that dispersion binds, as it does a large adsorbed molecule, far too high.", "search": "Each changed surface was searched with the potential PET-MAD-S 1.6, learned from r²SCAN without spin, with D3(BJ) added, in 144 to 672 relaxations from random starts, short hot dynamics, ligands placed anew and hops of anions. Only forms in which every ligand is whole and bonded to the reacting atom, and no other metal atom has moved by over 1.6 Å, were counted. Those counts include a deeper search, from new starts and with more moves of anions, for the surface without its Sc atom and 3 F. The vacancy was also searched without the limit on moves, which gained 0.1 eV at most. Molecules' shapes and spins were searched with the learned potential OrbMol-v2. DFT relaxed the lowest one or few of each, and its own lowest is given. A lower form may exist.", "crystal": "The bulk crystal is ScF₃ in the space group Pm-3m, relaxed in r²SCAN+rVV10, with a 5×5×5 mesh of k-points."}, "known_errors": ["This sort of step hasn't been checked against measurements on surfaces.", "A search with twice the effort and another seed led DFT to a form of one of the changed surfaces over 0.1 eV lower in 11 of 46 repeated cases (by up to 1.33 eV). Those repeats were made without any deeper search. On halides, slabs with 1.5 to 2.1 times the atoms changed 12 cases' energies by 0.076 eV on average (2.1% of their mean size), and by at most 0.22. VASP, on the same structures and where it found the same total moments, changed 26 cases' energies by 0.035 eV on average (1.3% of their mean size), and by at most 0.18. A finer k-mesh changed 24 cases' energies by 0.007 eV on average (0.2% of their mean size), and by at most 0.08.", "With two or more ligands on the atom, one search alone can miss a far lower form. ", "Molecules and crystals passed our check of the changes between like cases, against measured or tabulated enthalpies, which include the vibrations that these energies lack. r²SCAN+rVV10's mean errors, with their shares of the enthalpies' mean size, were 0.17 eV (5%) for 19 sublimations of halides, 0.10 eV (9%) for 13 gaseous dimers and adducts, 0.31 eV (33%) for 9 gas reactions that each exchange two to four F for Cl (half of it from InF₃ alone) and 0.33 eV (35%) for 4 reactions that form gaseous acetylacetonates. In the first two groups its values mostly lie above the enthalpies. On r²SCAN+rVV10's structures the four shares were 4, 8, 50 and 52% in HSE06-D3(BJ); 11, 10, 39 and 46% in rev-vdW-DF2; 43, 42, 41 and 53% in RPBE; 4, 5, 35 and 24% in ωB97M-V.", "Energies are electronic ones, extrapolated to no smearing, with no zero-point, thermal or entropy terms and no spin–orbit coupling. They hold for this slab and coverage, and the slab's size wasn't varied for this case.", "These are differences between minima. No barrier was calculated, nor any decomposition of the ligands, and each gas is the one written molecule, though some would condense or form larger ones."], "doubts": ["Some of these results are doubtful; see the notes after them."], "values": [{"quantity": "energy to take up the last ligand", "definition": "[the starting surface] + TMEDA → [the surface with 1 TMEDA on its Sc atom]", "eV": {"r²SCAN+rVV10": -2.63, "HSE06-D3(BJ)": -2.49, "rev-vdW-DF2": -2.22, "RPBE": -0.56, "ωB97M-V": -2.69}, "agreement": "The 4 methods with dispersion agree on the sign, and span 0.47 eV, or 18% of r²SCAN+rVV10's value. RPBE, without dispersion, has the same sign as r²SCAN+rVV10."}, {"quantity": "energy for the atom to leave with its ligands", "definition": "[the surface with 1 TMEDA on its Sc atom] → [the surface without its Sc atom and 3 F] + ScF₃(TMEDA)", "eV": {"r²SCAN+rVV10": 4.8, "HSE06-D3(BJ)": 5.31, "rev-vdW-DF2": 4.4, "RPBE": 3.26, "ωB97M-V": 4.91}, "agreement": "The 4 methods with dispersion agree on the sign, and span 0.91 eV, or 19% of r²SCAN+rVV10's value. RPBE, without dispersion, has the same sign as r²SCAN+rVV10."}, {"quantity": "energy for the atom to leave as its plain halide", "definition": "[the starting surface] → [the surface without its Sc atom and 3 F] + ScF₃", "eV": {"r²SCAN+rVV10": 4.58, "HSE06-D3(BJ)": 5.08, "rev-vdW-DF2": 4.35, "RPBE": 4.2, "ωB97M-V": 4.59}, "agreement": "The 4 methods with dispersion agree on the sign, and span 0.73 eV, or 16% of r²SCAN+rVV10's value. RPBE, without dispersion, has the same sign as r²SCAN+rVV10."}, {"quantity": "energy of the whole removal from this site", "definition": "[the starting surface] + TMEDA → [the surface without its Sc atom and 3 F] + ScF₃(TMEDA)", "eV": {"r²SCAN+rVV10": 2.17, "HSE06-D3(BJ)": 2.82, "rev-vdW-DF2": 2.18, "RPBE": 2.7, "ωB97M-V": 2.22}, "agreement": "The 4 methods with dispersion agree on the sign, and span 0.65 eV, or 30% of r²SCAN+rVV10's value. RPBE, without dispersion, has the same sign as r²SCAN+rVV10."}, {"quantity": "energy of the whole removal from the bulk crystal", "definition": "[one Sc atom's share of the bulk crystal] + TMEDA → ScF₃(TMEDA)", "eV": {"r²SCAN+rVV10": 1.36, "HSE06-D3(BJ)": 1.44, "rev-vdW-DF2": 1.11, "RPBE": 0.98, "ωB97M-V": 1.41}, "agreement": "The 4 methods with dispersion agree on the sign, and span 0.33 eV, or 24% of r²SCAN+rVV10's value. RPBE, without dispersion, has the same sign as r²SCAN+rVV10."}], "notes": ["With 1 TMEDA, 1 of the surface's own F has gone to a new site, and that state's energy includes this, on which the methods can differ much."], "states": {"about": "All of these are r²SCAN+rVV10's, unless a key names another method. An atom's number is its place in the cell, and a bonded neighbour is any atom within about 1.3 times the sum of the covalent radii. A slab's gap and edges are those of the whole thin slab at its k-points, surface states and underside included, so they aren't the material's own. Where a molecule has no bound empty level, its LUMO is a state of its box. The dipole is the whole cell's, and is positive where its positive end is on top. Numbers differ from state to state. Positions are those of the reacting atom, its ligands and their bonded neighbours, or of the atoms around a vacancy, with the vacuum along +z.", "each": [{"state": "the starting surface", "formula": "Sc₃₀F₉₀", "bonded_neighbours_Å": {"Sc30": "F115 1.83, F93 2.07, F106 2.07, F110 2.07, F92 2.07, F90 2.15"}, "bonds_that_tie_it_to_the_surface_Å": {"Sc30": [2.07, 2.07, 2.07, 2.07, 2.15]}, "bader_charges_e": {"Sc30": 2.25}, "gap_eV": {"r²SCAN+rVV10": 5.96, "HSE06-D3(BJ)": 7.66}, "band_edges_from_the_vacuum_eV": {"r²SCAN+rVV10": {"highest_filled": -10.08, "lowest_empty": -4.12}, "HSE06-D3(BJ)": {"highest_filled": -11.18, "lowest_empty": -3.52}}, "dipole_e_Å": 0.01, "positions_Å": "Sc30 0.02 -0.01 16.37; F90 0.09 -0.13 14.22; F92 -1.93 0.63 16.08; F93 -0.62 -1.97 16.28; F106 1.97 -0.67 16.30; F110 0.68 1.93 16.11; F115 -0.08 0.12 18.19"}, {"state": "the surface with 1 TMEDA on its Sc atom", "formula": "Sc₃₀C₆H₁₆N₂F₉₀", "other_starts_relaxed_by_dft_lie_higher_by_eV": [0.19, 0.21, 0.35], "bonded_neighbours_Å": {"Sc30": "F110 1.96, F106 2.01, F90 2.02, F92 2.05, F93 2.06, N121 2.32"}, "bonds_that_tie_it_to_the_surface_Å": {"Sc30": [1.96, 2.01, 2.02, 2.05, 2.06]}, "ligands'_bonds_to_metal_atoms_Å": ["TMEDA: N121–Sc30 2.32, N126–Sc27 2.37"], "rise_from_its_starting_place_Å": -0.17, "bader_charges_e": {"Sc30": 2.25, "N121": -1.09, "N126": -1.08, "sum over the ligands": 0.22}, "gap_eV": {"r²SCAN+rVV10": 4.64, "HSE06-D3(BJ)": 6.02}, "band_edges_from_the_vacuum_eV": {"r²SCAN+rVV10": {"highest_filled": -7.4, "lowest_empty": -2.76}, "HSE06-D3(BJ)": {"highest_filled": -8.13, "lowest_empty": -2.11}}, "dipole_e_Å": 1.22, "positions_Å": "Sc27 3.84 -1.27 16.04; Sc30 -0.03 -0.04 16.20; F90 -0.19 -0.28 14.20; F92 -1.98 0.56 16.35; F93 -0.63 -2.00 16.43; F106 1.87 -0.67 16.08; F110 0.57 1.81 15.99; N121 0.20 0.03 18.52; C122 -0.51 -1.04 19.25; C123 -0.39 1.33 18.94; C124 1.65 0.06 18.85; C125 2.31 -1.32 18.84; N126 3.74 -1.32 18.41; C127 4.51 -0.24 19.07; C128 4.34 -2.60 18.85; H129 -0.14 -2.02 18.98; H130 -1.57 -1.00 18.99; H131 -0.41 -0.89 20.33; H132 0.18 2.15 18.51; H133 -0.35 1.41 20.03; H134 -1.43 1.38 18.62; H135 2.13 0.74 18.14; H136 1.77 0.52 19.84; H137 2.26 -1.76 19.85; H138 1.79 -2.01 18.17; H139 5.55 -0.33 18.78; H140 4.45 -0.36 20.16; H141 4.16 0.75 18.79; H142 5.37 -2.66 18.50; H143 3.75 -3.44 18.48; H144 4.34 -2.65 19.94"}, {"state": "TMEDA", "formula": "C₆H₁₆N₂", "bader_charges_e": {"N6": -1.03}}, {"state": "the surface without its Sc atom and 3 F", "formula": "Sc₂₉F₈₇", "other_starts_relaxed_by_dft_lie_higher_by_eV": [0.13, 0.51, 0.78], "bonded_neighbours_Å": {"F88": "Sc20 1.85", "F90": "Sc23 2.02, Sc24 2.17", "F111": "Sc27 1.95, Sc17 2.05", "Sc27": "F111 1.95, F102 2.03, F103 2.04, F97 2.08, F108 2.09, F96 2.12", "Sc21": "F63 1.96, F104 2.03, F92 2.07, F105 2.10, F107 2.10, F91 2.10", "Sc28": "F110 1.83, F106 2.11, F83 2.11, F103 2.11, F99 2.13, F104 2.16", "Sc24": "F72 1.96, F108 2.04, F98 2.06, F91 2.09, F97 2.09, F90 2.17", "Sc17": "F51 1.96, F81 2.00, F82 2.02, F80 2.03, F73 2.05, F111 2.05"}, "gap_eV": {"r²SCAN+rVV10": 5.52, "HSE06-D3(BJ)": 7.12}, "dipole_e_Å": 1.14, "positions_Å": "Sc17 3.83 -1.26 11.92; Sc21 11.31 -4.97 15.66; Sc24 7.96 -2.74 15.91; Sc27 4.99 -1.30 15.62; Sc28 2.59 -4.58 16.35; F88 0.06 -0.02 14.17; F90 8.70 -0.74 16.27; F111 3.99 -1.08 13.96"}, {"state": "ScF₃(TMEDA)", "formula": "ScC₆H₁₆N₂F₃", "bonded_neighbours_Å": {"Sc1": "F3 1.88, F4 1.88, F2 1.89, N10 2.38, N5 2.40"}, "bader_charges_e": {"Sc1": 2.12, "F2": -0.76, "F3": -0.75, "F4": -0.76, "N5": -1.08, "N10": -1.08}, "homo_lumo_gap_eV": {"r²SCAN+rVV10": 6.22, "HSE06-D3(BJ)": 6.82}, "positions_Å": "Sc1 7.33 7.66 9.52; F2 6.38 7.41 7.91; F3 8.32 6.13 9.98; F4 6.10 8.28 10.80; N5 8.91 8.67 8.02; C6 9.48 7.45 7.40; C7 8.28 9.48 6.97; C8 9.96 9.44 8.71; C9 10.14 8.93 10.13; N10 8.86 8.92 10.85; C11 8.35 10.27 11.09; C12 9.00 8.21 12.13; H13 10.21 7.72 6.62; H14 9.97 6.84 8.16; H15 8.68 6.87 6.96; H16 7.82 10.36 7.42; H17 7.51 8.89 6.48; H18 9.02 9.81 6.23; H19 9.66 10.48 8.73; H20 10.91 9.39 8.17; H21 10.89 9.54 10.66; H22 10.51 7.90 10.12; H23 7.42 10.19 11.64; H24 9.07 10.87 11.66; H25 8.14 10.79 10.15; H26 9.70 8.74 12.79; H27 8.02 8.17 12.61; H28 9.34 7.20 11.94"}, {"state": "ScF₃", "formula": "ScF₃", "bonded_neighbours_Å": {"Sc1": "F3 1.84, F4 1.84, F2 1.84"}, "bader_charges_e": {"Sc1": 2.16, "F4": -0.72}}]}, "notes_on_the_results": {"doubts": ["In the surface without its Sc atom and 3 F, 3 atoms that lay over 6 Å from the site have moved by over 0.9 Å, so its energy includes a wider rearrangement, and may depend on the cell.", "Against the bulk crystal the vacancy costs 0.81 eV in r²SCAN+rVV10 but 1.38 in HSE06-D3(BJ), so its form may be peculiar to the former."]}, "run_times": ["r²SCAN+rVV10 relaxation in our DFT code, with the learned potential PET-MAD choosing the steps, 15 runs (116 to 144 atoms): 50 to 173 s each on 16 vCPUs (AMD EPYC, Intel Xeon).", "r²SCAN+rVV10 single point in our DFT code, with a search for lower electronic states, 15 runs (116 to 144 atoms): 88 to 516 s each on 16 vCPUs (AMD EPYC, Intel Xeon).", "search for low forms with the learned potential PET-MAD and D3(BJ), 5 runs (116 to 144 atoms): 2,162 to 8,216 s each on 16 vCPUs (AMD EPYC, Intel Xeon).", "search for low forms with the learned potential PET-MAD and D3(BJ) (120 atoms): 2,358 s on 32 vCPUs (AMD EPYC).", "rev-vdW-DF2 single point in our DFT code, with a search for lower electronic states, 4 runs (116 to 144 atoms): 53 to 89 s each on 16 vCPUs (AMD EPYC).", "RPBE single point in our DFT code, with a search for lower electronic states, 4 runs (116 to 144 atoms): 38 to 118 s each on 16 vCPUs (AMD EPYC, Intel Xeon, Intel Xeon 6975P-C).", "HSE06-D3(BJ) single point in our DFT code, with a search for lower electronic states, 2 runs (120 to 144 atoms): 22 to 24 s each on one H100.", "ωB97M-V single point in our DFT code, with a search for lower electronic states, 2 runs (116 to 120 atoms): 48 to 54 s each on one H200.", "ωB97M-V single point in our DFT code, with a search for lower electronic states (144 atoms): 88 s on one H100.", "search for a molecule's low forms with the learned potential OrbMol-v2, 3 runs (4 to 28 atoms): 13 to 89 s each on 8 vCPUs (AMD EPYC).", "r²SCAN+rVV10 relaxation of a molecule in our DFT code, with the learned potential OrbMol-v2 choosing the steps, 3 runs (4 to 28 atoms): 16 to 96 s each on 16 vCPUs (AMD EPYC, Intel Xeon).", "r²SCAN+rVV10 single point of a molecule in our DFT code, with a search for lower electronic states, 2 runs (4 to 24 atoms): 37 to 62 s each on 8 vCPUs (AMD EPYC).", "rev-vdW-DF2 single point of a molecule in our DFT code, with a search for lower electronic states, 2 runs (4 to 24 atoms): 20 to 32 s each on 8 vCPUs (AMD EPYC).", "RPBE single point of a molecule in our DFT code, with a search for lower electronic states, 2 runs (4 to 24 atoms): 9 to 18 s each on 8 vCPUs (AMD EPYC).", "HSE06-D3(BJ) single point of a molecule in our DFT code, with a search for lower electronic states (24 atoms): 14 s on one H200.", "ωB97M-V single point of a molecule in our DFT code, with a search for lower electronic states (24 atoms): 26 s on one H200.", "HSE06-D3(BJ) single point in our DFT code, with a search for lower electronic states (116 atoms): 19 s on one H200.", "r²SCAN+rVV10 single point of a molecule in our DFT code, with a search for lower electronic states (28 atoms): 92 s on 16 vCPUs (Intel Xeon).", "rev-vdW-DF2 single point of a molecule in our DFT code, with a search for lower electronic states (28 atoms): 45 s on 16 vCPUs (Intel Xeon).", "RPBE single point of a molecule in our DFT code, with a search for lower electronic states (28 atoms): 54 s on 16 vCPUs (Intel Xeon).", "HSE06-D3(BJ) single point of a molecule in our DFT code, with a search for lower electronic states (28 atoms): 321 s on 16 vCPUs (Intel Xeon).", "ωB97M-V single point of a molecule in our DFT code, with a search for lower electronic states (28 atoms): 197 s on 16 vCPUs (AMD EPYC).", "HSE06-D3(BJ) single point of a molecule in our DFT code, with a search for lower electronic states (4 atoms): 24 s on 8 vCPUs (AMD EPYC).", "ωB97M-V single point of a molecule in our DFT code, with a search for lower electronic states (4 atoms): 60 s on 8 vCPUs (AMD EPYC).", "HSE06-D3(BJ) single point in our DFT code, with a search for lower electronic states (116 atoms): 559 s on 16 vCPUs (Intel Xeon).", "ωB97M-V single point in our DFT code, with a search for lower electronic states (116 atoms): 2,511 s on 16 vCPUs (Intel Xeon).", "r²SCAN+rVV10 single point of the bulk crystal in our DFT code, with a search for lower electronic states (4 atoms): 5 s on 16 vCPUs (AMD EPYC).", "rev-vdW-DF2 single point of the bulk crystal in our DFT code, with a search for lower electronic states (4 atoms): 4 s on 16 vCPUs (AMD EPYC).", "RPBE single point of the bulk crystal in our DFT code, with a search for lower electronic states (4 atoms): 5 s on 16 vCPUs (AMD EPYC).", "HSE06-D3(BJ) single point of the bulk crystal in our DFT code, with a search for lower electronic states (4 atoms): 13 s on one H200.", "ωB97M-V single point of the bulk crystal in our DFT code, with a search for lower electronic states (4 atoms): 16 s on one H200."]}